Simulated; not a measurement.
{"formula": "CaYMg17", "space_group": "R3m", "property": "plasma frequency and Fermi velocity", "method": {"name": "r²SCAN", "program": "The DFT code and BoltzTraP2 26.3.1", "known_error": "In our tests on 28 metals, its plasma frequencies missed the measured ones by 13% in the median and were mostly too high, most of all in the magnets Fe and FeSn, at 1.7 and 2.6 times the measured."}, "notes": ["BoltzTraP2 interpolated the bands from 1008 irreducible k-points. The sums over the Fermi surface are at 300 K, without spin–orbit coupling. The plasma frequency is Drude's, unscreened. All electrons are taken to have one mean free path λ, which isn't calculated. Correlations that make electrons heavier are left out."], "values": {"plasma_frequency_eV": 3.48, "rms_fermi_velocity_1e5_m_per_s": 5.33, "resistivity_times_mean_free_path_1e-16_ohm_m2": 22.9, "lowest_plasma_frequency_eV": 3.39, "highest_plasma_frequency_eV": 3.66, "resistivity_times_mean_free_path_along_best_axis_1e-16_ohm_m2": 21.0, "resistivity_times_mean_free_path_along_worst_axis_1e-16_ohm_m2": 23.9}, "structure": {"cell": {"a": 10.276, "c": 15.201}, "sites": [["Ca", "3a", 0, 0, 0.0005], ["Y", "3a", 0, 0, 0.334], ["Mg", "3a", 0, 0, 0.5645], ["Mg", "3a", 0, 0, 0.7635], ["Mg", "9b", 0.1655, 0.8345, 0.1507], ["Mg", "9b", 0.1656, 0.8344, 0.4972], ["Mg", "9b", 0.1719, 0.8281, 0.846], ["Mg", "18c", 0.0315, 0.3633, 0.3314]], "relaxed_in": "r²SCAN", "starting_structure": "a calculated one from the Alexandria database"}, "ground_state": {"method": "r²SCAN", "program": "dft", "energy_above_hull_meV_per_atom": 14, "magnetic_order": "none"}, "notes_on_the_results": {"notes": ["The plasma frequency is 3.39 eV in the ab plane and 3.66 along c, with a root mean square of 3.48. On their own k-mesh, these sums have 0.40 states per eV and atom at the Fermi level.", "The resistivity times λ is 23.9 × 10⁻¹⁶ Ω m² in the ab plane and 21.0 along c, with a harmonic mean of 22.9."]}, "run_times": {"this_property": ["r²SCAN single point with band energies, 9 runs (19 atoms, 108 k-points): from 16 s (bands at 26 k-points) to 2.1 min (bands at 1,008 k-points) on 16 vCPUs (AMD EPYC), summing to 10 min.", "BoltzTraP2, band interpolation and Boltzmann transport, 5 runs (19 atoms): from 2 s (7 bands, 26 irreducible k-points) to 8 s (8 bands, 1,008 irreducible k-points) on 4 vCPUs (AMD EPYC), summing to 20 s.", "Together these used 2.7 vCPU-hours."]}}